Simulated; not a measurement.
{"formula": "CaAuBi", "space_group": "R3m", "property": "plasma frequency and Fermi velocity", "method": {"name": "r²SCAN+rVV10", "program": "Our DFT code and BoltzTraP2 26.3.1", "known_error": "In our tests on 28 metals, its plasma frequencies missed the measured ones by 13% in the median and were mostly too high, most of all in the magnets Fe and FeSn, at 1.7 and 2.6 times the measured."}, "notes": ["BoltzTraP2 interpolated the bands from 1008 irreducible k-points. The sums over the Fermi surface are at 300 K, without spin–orbit coupling. The plasma frequency is Drude's, unscreened. All electrons are taken to have one mean free path λ, which isn't calculated. Correlations that make electrons heavier are left out."], "structure": {"cell": {"a": 4.762, "c": 24.781}, "sites": [["Ca", "3a", 0, 0, 0], ["Ca", "3a", 0, 0, 0.1665], ["Au", "3a", 0, 0, 0.2879], ["Au", "3a", 0, 0, 0.7643], ["Bi", "3a", 0, 0, 0.411], ["Bi", "3a", 0, 0, 0.5813]], "relaxed_in": "r²SCAN+rVV10", "starting_structure": "a calculated one from the Alexandria database"}, "values": {"plasma_frequency_eV": 2.03, "rms_fermi_velocity_1e5_m_per_s": 4.45, "resistivity_times_mean_free_path_1e-16_ohm_m2": 55.4, "lowest_plasma_frequency_eV": 2.02, "highest_plasma_frequency_eV": 2.06, "resistivity_times_mean_free_path_along_best_axis_1e-16_ohm_m2": 51.8, "resistivity_times_mean_free_path_along_worst_axis_1e-16_ohm_m2": 57.4}, "ground_state": {"method": "r²SCAN+rVV10", "program": "our DFT code", "energy_above_hull_meV_per_atom": 82, "magnetic_order": "none"}, "repeats": [{"of": "a sum over the Fermi surface", "report": ["Fermi surface at 300 K, on the structure that our DFT code relaxed, by BoltzTraP2 on VASP's bands in r²SCAN+rVV10 without spin–orbit coupling.", "The plasma frequency is 2.01 eV in the ab plane and 2.05 along c, with a root mean square of 2.03. The root-mean-square velocity is 4.45 × 10⁵ m/s. On its own k-mesh and at 300 K, this sum has 0.21 states per eV and atom at the Fermi level.", "With one mean free path for all electrons, the resistivity times that path is 57.7 × 10⁻¹⁶ Ω m² in the ab plane and 52.4 along c, with a harmonic mean of 55.8.", "Each run chooses its own uniform k-mesh, which here has 10,800 points, so part of any difference from another run may be the mesh's."], "run_times": {"this_calculation": ["BoltzTraP2, band interpolation and Boltzmann transport, 4 runs (6 atoms, 6 bands): from 3 s (58 irreducible k-points) to 7 s (1,008 irreducible k-points) on 4 vCPUs (AMD EPYC), summing to 18 s."]}}], "notes_on_the_results": {"notes": ["The plasma frequency is 2.02 eV in the ab plane and 2.06 along c, with a root mean square of 2.03. On their own k-mesh, these sums have 0.22 states per eV and atom at the Fermi level.", "The resistivity times λ is 57.4 × 10⁻¹⁶ Ω m² in the ab plane and 51.8 along c, with a harmonic mean of 55.4.", "The remaining notes are on the crystal's structure and ground state.", "The crystal lies 82 meV per atom above another structure of this formula, a measured one (COD 1510599) in space group F-43m.", "Spin–orbit coupling takes the ground state's density of states at the Fermi level from 0.21 to 0.25 per eV per atom."]}, "run_times": {"this_property": ["Our DFT code, r²SCAN+rVV10 single point with band energies (6 atoms, 256 k-points, bands at 58 k-points): 26 s on 4 vCPUs (Intel Xeon).", "Our DFT code, r²SCAN+rVV10 single point with band energies, 6 runs (6 atoms, 256 k-points): from 11 s (bands at 144 k-points) to 24 s (bands at 1,008 k-points) on 16 vCPUs (Intel Xeon), summing to 1.8 min.", "BoltzTraP2, band interpolation and Boltzmann transport, 4 runs (6 atoms, 6 bands): from 4 s (58 irreducible k-points) to 6 s (1,008 irreducible k-points) on 4 vCPUs, summing to 18 s.", "Together these used 31 vCPU-minutes."]}}